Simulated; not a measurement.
{"formula": "CaTaO2N", "space_group": "Pmc2_1", "property": "relaxed structure and ground state", "method": {"name": "SCAN", "program": "VASP 6.6.1", "in_general": "The crystal is relaxed with density functional theory in VASP, a plane-wave PAW code, using SCAN, a meta-GGA functional, with spin. DFT starts from a learned potential's guess (PET-MAD or PET-OMat) where that lies near the starting structure, and from the starting structure too where the guess goes far. A few collinear magnetic orders are tried wherever a moment survives, and the relaxation keeps the starting symmetry unless such an order lowers it. All this is at 0 K, for perfectly ordered crystals, without zero-point energy, spin–orbit coupling, a Hubbard U or long-range dispersion forces. VASP gives the energies, forces and stresses, and our own optimiser moves the atoms and the cell, with the stress corrected for the finite cutoff.", "caveats": ["The real crystal has O and N mixed. This is an ordered model of it."]}, "structure": {"cell": {"a": 7.759, "b": 5.547, "c": 5.663}, "sites": [["Ca", "2a", 0, 0.2352, 0], ["Ca", "2b", 0.5, 0.2549, 0.0838], ["Ta", "4c", 0.2544, 0.2649, 0.5495], ["O", "2a", 0, 0.3297, 0.5458], ["O", "2b", 0.5, 0.1541, 0.5013], ["O", "4c", 0.2039, 0.0378, 0.2308], ["N", "4c", 0.2951, 0.4638, 0.8152]], "relaxed_in": "SCAN", "starting_structure": "a calculated one from the Materials Project", "before_relaxation": {"space_group": "Pmc2_1", "cell": {"a": 7.858, "b": 5.597, "c": 5.715}, "sites": [["Ca", "2a", 0, 0.2321, 0], ["Ca", "2b", 0.5, 0.2577, 0.0868], ["Ta", "4c", 0.2541, 0.2654, 0.5494], ["O", "2a", 0, 0.332, 0.5555], ["O", "2b", 0.5, 0.1533, 0.5084], ["O", "4c", 0.202, 0.0376, 0.2414], ["N", "4c", 0.296, 0.4643, 0.8212]]}}, "values": {"volume_Å3_per_atom": 12.19, "density_g_per_cm3": 7.28, "formation_energy_eV_per_atom": -2.654, "band_gap_eV": 2.13, "least_direct_gap_eV": 2.21, "magnetic_order": "none"}, "notes_on_the_results": {"notes": ["Relaxed CaTaO₂N: space group Pmc2_1, 20 atoms in the primitive cell, 12.19 Å³ per atom, 7.28 g/cm³", "Neighbours: Ca1 has 8 O (6 at 2.33 to 2.67 and 2 at 3.13 to 3.14 Å) and 2 N at 2.82 Å [2 more N at 3.35 Å]. Ca2 has 4 O (1 at 2.32, 1 at 2.43 and 2 at 2.72 Å) and 4 N (2 at 2.49 and 2 at 2.58 Å) [2 more O at 3.31 to 3.35 Å]. Ta has 2 N at 1.89 and 2.03 Å and 4 O (2 at 2.01, 1 at 2.02 and 1 at 2.24 Å) [TaN₂O₄ octahedron, uneven bonds, angles 83 to 97°]. O1 has 2 Ta at 2.01 Å (159° apart) and 4 Ca (2 at 2.43 to 2.62 and 2 at 3.13 to 3.14 Å). O2 has 2 Ta at 2.02 Å (141° apart) and 2 Ca at 2.32 and 2.43 Å. O3 has 2 Ta at 2.01 and 2.24 Å and 3 Ca (1 at 2.33, 1 at 2.67 and 1 at 2.72 Å). N has 2 Ta at 1.89 and 2.03 Å (158° apart) and 3 Ca (1 at 2.49, 1 at 2.58 and 1 at 2.82 Å). The shortest Ca–Ta distance is 3.23 Å, Ta–Ta 3.81 Å and Ca–Ca 3.85 Å.", "Formation energy: −2.654 eV per atom, from fcc Ca (space group Fm-3m), bcc Ta (space group Im-3m), O₂ molecules and N₂ molecules.", "Magnetism: no moments survive from a start with parallel spins.", "Band gap (SCAN): 2.13 eV, indirect, from a point near k = (0, 0.33, 0) to Γ. The least direct gap is 2.21 eV, at Γ. Here k is in the reciprocal axes of the conventional cell."]}, "run_times": {"this_calculation": ["The learned potential PET-MAD, first guess at the structure, which DFT may not use (20 atoms): 10 s on 4 vCPUs (AMD EPYC).", "VASP, SCAN single point (20 atoms, 24 k-points, spin-polarised, light settings): 10 min on 4 vCPUs (AMD EPYC).", "VASP, SCAN single point (20 atoms, 90 k-points): 4.5 min on 16 vCPUs (AMD EPYC).", "The learned potential PET-OMat, finite-difference Hessian to precondition DFT's relaxation (20 atoms): 12 s on 4 vCPUs (Intel Xeon).", "VASP, SCAN relaxation (20 atoms, 24 k-points, 5 steps): 36 min on 16 vCPUs (AMD EPYC).", "VASP, SCAN single point with band energies (20 atoms, 36 k-points, bands at 98 k-points): 13 min on 16 vCPUs (AMD EPYC).", "Together these used 15 vCPU-hours."]}}